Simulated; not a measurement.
{"formula": "La2CuGaSe5", "space_group": "Cmc2_1", "property": "Bader charges", "method": {"name": "r²SCAN+rVV10, with Bader's analysis of the density", "program": "our DFT code", "known_error": "In our tests on over 100 crystals, our DFT code's and VASP's mean charges of an element differed by 0.01 e in the median, and by about 0.3 e at most, in perchlorates, where our DFT code's match a calculation with all the electrons."}, "notes": ["Sites are numbered by element in the order of the structure's list, and are given only where an element's atoms differ by 0.05 e or more.", "A Bader charge is not an oxidation state: in a salt it's usually smaller, and in an alloy it also counts how the atoms share the space.", "Our own script averages the atoms' charges, and gives any maximum of the density on a bond between two like atoms of a non-metal or metalloid to those atoms.", "The remaining notes are on the crystal's structure and ground state.", "r²SCAN+rVV10 puts Cu's and Ag's filled d levels too high, so such a compound's gap is typically 0.6 to 1.1 eV too narrow, and can close."], "values": {"mean_charges_e": {"La": 1.83, "Cu": 0.36, "Ga": 1.07, "Se": -1.02}, "charges_of_unlike_sites_e": {"Se1": -0.87, "Se2": -1.0, "Se3": -1.0, "Se4": -1.12, "Se5": -1.09}, "mean_basin_volumes_Å3": {"La": 21.4, "Cu": 14.9, "Ga": 14.0, "Se": 29.5}}, "structure": {"cell": {"a": 4.085, "b": 17.989, "c": 11.919}, "sites": [["La", "4a", 0, 0.1174, 0], ["La", "4a", 0, 0.1323, 0.3838], ["Cu", "4a", 0, 0.2457, 0.6018], ["Ga", "4a", 0, 0.4259, 0.2312], ["Se", "4a", 0, 0.0434, 0.6251], ["Se", "4a", 0, 0.2933, 0.0264], ["Se", "4a", 0, 0.3136, 0.3373], ["Se", "4a", 0, 0.3614, 0.6894], ["Se", "4a", 0, 0.4992, 0.903]], "relaxed_in": "r²SCAN+rVV10", "starting_structure": "a calculated one from the Alexandria database"}, "ground_state": {"method": "r²SCAN+rVV10", "program": "our DFT code", "energy_above_hull_meV_per_atom": 43, "magnetic_order": "none"}, "run_times": {"this_property": ["Our DFT code, r²SCAN+rVV10 single point with Bader charges (18 atoms, 120 k-points): 46 s on 16 vCPUs (Intel Xeon)."]}}